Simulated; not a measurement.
{"formula": "Pd2Pt3Cu2", "space_group": "C2/m", "property": "plasma frequency and Fermi velocity", "method": {"name": "r²SCAN", "program": "The DFT code and BoltzTraP2 26.3.1", "known_error": "In our tests on 28 metals, its plasma frequencies missed the measured ones by 13% in the median and were mostly too high, most of all in the magnets Fe and FeSn, at 1.7 and 2.6 times the measured."}, "notes": ["BoltzTraP2 interpolated the bands from 1411 irreducible k-points. The sums over the Fermi surface are at 300 K, without spin–orbit coupling. The plasma frequency is Drude's, unscreened. All electrons are taken to have one mean free path λ, which isn't calculated. Correlations that make electrons heavier are left out."], "structure": {"cell": {"a": 11.679, "b": 2.731, "c": 6.679, "beta": 111.27}, "sites": [["Pd", "4i", 0.1339, 0, 0.4325], ["Pt", "2a", 0, 0, 0], ["Pt", "4i", 0.2843, 0, 0.8533], ["Cu", "4i", 0.4267, 0, 0.2824]], "relaxed_in": "r²SCAN", "starting_structure": "a calculated one from the Alexandria database"}, "values": {"plasma_frequency_eV": 4.41, "rms_fermi_velocity_1e5_m_per_s": 3.14, "resistivity_times_mean_free_path_1e-16_ohm_m2": 9.04, "lowest_plasma_frequency_eV": 3.41, "highest_plasma_frequency_eV": 5.68, "resistivity_times_mean_free_path_along_best_axis_1e-16_ohm_m2": 5.73, "resistivity_times_mean_free_path_along_worst_axis_1e-16_ohm_m2": 13.9}, "ground_state": {"method": "r²SCAN", "program": "dft", "energy_above_hull_meV_per_atom": 20, "magnetic_order": "none"}, "notes_on_the_results": {"notes": ["The plasma frequency is 5.68 eV along b, 3.80 at 17° from the normal to the ab plane and 3.41 at 17° from a, with a root mean square of 4.41. On their own k-mesh, these sums have 1.07 states per eV and atom at the Fermi level.", "The resistivity times λ is 5.73 × 10⁻¹⁶ Ω m² along b, 11.7 at 10° from the normal to the ab plane and 13.9 at 10° from a, with a harmonic mean of 9.04."]}, "run_times": {"this_property": ["r²SCAN single point with band energies, 6 runs (7 atoms, 450 k-points): from 10 s (bands at 205 k-points) to 14 s (bands at 320 k-points) on 16 vCPUs (AMD EPYC), summing to 75 s.", "BoltzTraP2, band interpolation and Boltzmann transport, 3 runs (7 atoms, 10 bands): from 21 s (205 irreducible k-points) to 23 s (1,411 irreducible k-points) on 4 vCPUs (AMD EPYC), summing to 66 s.", "Together these used 24 vCPU-minutes."]}}